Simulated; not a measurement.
{"formula": "Sr2Rh4ZnAs3", "space_group": "P-4m2", "property": "orbital make-up of the electronic states", "method": {"name": "r²SCAN, with Löwdin's projections of the states", "program": "our DFT code", "known_error": "In our tests on 61 crystals, our DFT code and VASP agreed within 0.05 eV on a centre and 1 point on a share nine times in ten, but another choice of orbitals often changes a share by 10 to 60% of itself, and typically moves a centre by 0.1 eV, or by 0.3 for an early metal's d and 0.7 for a metal's p."}, "notes": ["Our DFT code projects the states on free atoms' orbitals, made orthogonal by Löwdin's method, and our own script averages over energy, so counts and shares are approximate.", "A shell's centre is the mean energy of the middle 80% of its filled states, over all its element's atoms, and its marks are the means around their 10% and 90% points. Its count includes its share of the bonds, so a formally empty shell has one too.", "In our tests against measurement (in arXiv:1505.05245 and arXiv:2007.11150), r²SCAN put the d states of Zn and Cd 1.6 to 3.2 eV too high.", "Energies are from the Fermi level, and states are counted down to −12 eV, or −17 for Zn 3d, As 4s and As 4p. A shell may have gaps between its marks, so its centre is a mean and needn't be a level. Weight in a distant band can pull a mark far out, and the centre too.", "Densities of states are of both spins, and are converged to about 5%, except beside narrow peaks and in dips. Those at the Fermi level are averaged over about 0.1 eV, so beside a steep edge they take in its tail.", "The rest of the states lies in shells that aren't named, such as most elements' outer s, or in no orbital, as between the atoms. Most metals' empty p shells aren't projected on, so their neighbours' counts and shares take in part of that weight.", "The empty d shell of Sr is projected on for the shares, and not for the counts.", "The d shell of Sr is wide enough to take in part of the neighbours' states, so its weight at the Fermi level can be too high."], "values": {"filled_shells": {"Rh 4d": {"electrons_per_atom": 8.5, "centre_eV": -2.66, "lower_mark_eV": -4.9, "upper_mark_eV": -1.1}, "Zn 3d": {"electrons_per_atom": 10.0, "centre_eV": -7.44, "lower_mark_eV": -7.5, "upper_mark_eV": -7.1}, "As 4s": {"electrons_per_atom": 1.6, "centre_eV": -11.9, "lower_mark_eV": -12.3, "upper_mark_eV": -7.5}, "As 4p": {"electrons_per_atom": 3.8, "centre_eV": -4.12, "lower_mark_eV": -5.8, "upper_mark_eV": -0.8}}, "states_at_the_fermi_level_per_eV_per_atom": 0.53, "mean_states_per_eV_per_atom_in_ranges_from_the_fermi_level": {"−1.5 to 0 eV": 0.55, "−0.3 to 0 eV": 0.63, "0 to 0.3 eV": 0.47, "0 to 1.5 eV": 0.47}, "shares_at_the_fermi_level_percent": {"Rh 4d": 45, "As 4p": 28, "Sr 4d": 16, "As 4s": 2, "the rest": 9}, "states_at_the_fermi_level_per_eV_per_atom_of_its_element": {"Sr 4d": 0.43, "Rh 4d": 0.6, "Zn 3d": 0.014, "As 4s": 0.037, "As 4p": 0.49}}, "structure": {"cell": {"a": 4.26, "c": 10.171}, "sites": [["Sr", "2g", 0, 0.5, 0.2547], ["Rh", "1a", 0, 0, 0], ["Rh", "1b", 0.5, 0.5, 0], ["Rh", "2g", 0, 0.5, 0.6264], ["Zn", "1c", 0.5, 0.5, 0.5], ["As", "1d", 0, 0, 0.5], ["As", "2g", 0, 0.5, 0.8661]], "relaxed_in": "r²SCAN", "starting_structure": "a calculated one from the Alexandria database"}, "ground_state": {"method": "r²SCAN", "program": "our DFT code", "energy_above_hull_meV_per_atom": 30, "magnetic_order": "none"}, "notes_on_the_results": {"notes": ["Within 1.5 eV of the Fermi level the density of states, per eV and atom and averaged over about 0.1 eV, is highest (0.77) at the lower end of that range. Within 1.5 eV of the Fermi level it is lowest (0.31) at +1.45 eV."]}, "run_times": {"this_property": ["Our DFT code, r²SCAN single point with density of states, 2 runs (10 atoms, 256 k-points, 1,792-point k-mesh for the density of states): 31 to 40 s each on 16 vCPUs (AMD EPYC).", "Of these, the runs added for the analysis of the shells (methods run: r²SCAN) used 8.3 vCPU-minutes.", "Of these, the runs added for the analysis of the Fermi level (methods run: r²SCAN) used 11 vCPU-minutes.", "A calculation may also rest on runs that weren't added for it."]}}